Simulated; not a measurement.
{"formula": "Tl4La3PuS8", "space_group": "R-3m", "property": "magnetic ground state among collinear orders", "method": {"name": "r²SCAN+rVV10", "program": "dft", "known_error": "On compounds of Ce, Yb and the actinides in our tests, it told rightly whether a magnet has a net moment or is an antiferromagnet in 29 of 41, and gave moments to 30 of 43 that have no magnetic order."}, "notes": ["The moments are spins alone, and a site's is that within a sphere whose radius is about 0.4 of its atom's shortest bond.", "The values with spin–orbit coupling rest on a further run, with no atom moved and the spins started along c. All the others leave it out. A small change in an actinide's spin doesn't show that the coupling matters little.", "A partly filled 5f shell has several states in r²SCAN, and a calculation can end in one that is up to 0.1 eV per atom above the lowest, with another gap and another ranking of the magnetic orders.", "The moments on plutonium are the spins alone, without the orbital moment, which opposes the spin and is usually as large or larger. The real moments on plutonium, and their order, may be quite different, or they may vanish. With five 5f electrons plutonium's real moment is about 1 μB at most, and with six it is zero, so a larger spin here doesn't mean a larger real moment.", "r²SCAN puts the filled 5f levels of plutonium too high and the empty ones too low, so the real gap may be much wider than r²SCAN's.", "With spin–orbit coupling a gap in r²SCAN+rVV10 is usually too narrow, so it needn't be nearer the real one than the gap without."], "caution": "Some of these results are doubtful; see the notes after them.", "values": {"magnetic_order": "antiferromagnetic", "kind_of_order_is_decided_in_this_method": true, "net_moment_μB_per_formula_unit": 0.0, "site_moments_μB": {"Pu": [4.74, -4.74]}, "with_spin_orbit": {"sizes_of_spin_moments_μB": {"Pu": 4.55}}, "without_it_on_the_same_k_points": {"sizes_of_spin_moments_μB": {"Pu": 4.74}}, "list_of_orders_from_another_structure_or_filling": [{"order": "the ground state's order (spins opposed in 2/3 of the Pu–Pu pairs at 8.44 Å and 1/3 at 8.82 Å)", "energy_meV_per_magnetic_atom": -220}, {"order": "spins opposed in 2/3 of the Pu–Pu pairs at 8.44 Å and 2/3 at 8.82 Å", "energy_meV_per_magnetic_atom": -220}, {"order": "parallel spins", "energy_meV_per_magnetic_atom": 0}, {"order": "spins opposed in none of the Pu–Pu pairs at 8.44 Å and all at 8.82 Å", "energy_meV_per_magnetic_atom": 1.5}]}, "structure": {"cell": {"a": 8.438, "c": 22.083}, "sites": [["Tl", "3a", 0, 0, 0], ["Tl", "9e", 0.5, 0, 0], ["La", "9d", 0.5, 0, 0.5], ["Pu", "3b", 0, 0, 0.5], ["S", "6c", 0, 0, 0.2365], ["S", "18h", 0.163, 0.837, 0.5686]], "relaxed_in": "r²SCAN+rVV10", "starting_structure": "a calculated one from the Alexandria database"}, "ground_state": {"method": "r²SCAN+rVV10", "program": "dft", "energy_above_hull_meV_per_atom": 10}, "notes_on_the_results": {"notes": ["By their coarse meshes of k-points, the list's energies can be several meV off.", "Spins are opposed in 2/3 of the Pu–Pu pairs at 8.44 Å and in 1/3 at 8.83 Å. The spins form alternating (101) layers, 6.9 Å apart. With its spins parallel, the net moment is 5.00 μB per formula unit, which counts the spin outside the spheres too.", "This is the lowest state found from six collinear starts. The list's distances and energies, per Pu, are from rougher runs with fewer k-points, on the structure to which parallel spins first relaxed. With the two compared states relaxed and with the full k-points, this state lies 1.0 meV per Pu below parallel spins. In the list, the states at 0 and +1.5 are metals.", "Parallel spins gain 220 meV per Pu on leaving the crystal's symmetry, under which the electrons share a degenerate level's orbitals equally. That comes from filling some of those orbitals rather than others, together with the distortion, and mostly from the filling if the atoms hardly move. The comparison of the orders allows for it.", "Spin–orbit coupling, which the search of orders leaves out, splits an f shell's levels by itself, so the real crystal may gain nothing by distorting.", "The list is from before parallel spins gained 220 meV per Pu, so its differences hold much of that gain, and aren't couplings of the spins.", "The ground state's band edges weren't searched for again with spin–orbit coupling, so its gap with that may be too wide."]}}